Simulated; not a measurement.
{"formula": "Sr2CuO2F2", "space_group": "I4/mmm", "property": "band gap and magnetic moments under pressure", "method": {"name": "r²SCAN, from cells of slightly less and more volume with the shape and atoms relaxed, at 0 K", "program": "dft", "known_error": "In our tests of r²SCAN on nine mostly stiff crystals without moments, the gap's dE/d ln V was on average 1.0 eV from the measured one and its dE/dP 7 meV per GPa, though a soft crystal's error per GPa can be many times that, and those tests say nothing of a magnet's slopes."}, "notes": ["The remaining notes are on the crystal's structure and ground state.", "r²SCAN can choose the wrong magnetic order, or give one to a crystal that really has none."], "caution": "Some of these results are doubtful; see the notes after them.", "structure": {"cell": {"a": 3.957, "c": 12.812}, "sites": [["Sr", "4e", 0, 0, 0.3658], ["Cu", "2a", 0, 0, 0], ["O", "4c", 0, 0.5, 0], ["F", "4d", 0, 0.5, 0.25]], "relaxed_in": "r²SCAN", "starting_structure": "a calculated one from the Materials Project"}, "values": {"gap_slope_with_pressure_meV_per_GPa": 2.5, "gap_slope_with_log_volume_eV": -0.25, "least_direct_gap_slope_with_log_volume_eV": -1.47, "log_moment_slope_with_log_volume": 0.13, "hydrostatic_bulk_modulus_GPa": 101}, "ground_state": {"method": "r²SCAN", "program": "dft", "energy_above_hull_meV_per_atom": 22, "band_gap_eV": 0.18, "magnetic_order": "antiferromagnetic"}, "notes_on_the_results": {"notes": ["With 1% less and more volume (steps of 0.01 in ln V), and the shape and atoms relaxed, in the same magnetic order, the pressure changes by +1.03 and −0.98 GPa, which is a bulk modulus of 101 GPa. Each 1% of volume changes a by 0.27% and c by 0.45%.", "The r²SCAN gap changes by +2 meV when squeezed and by −3 meV when stretched, so dE/d ln V is −0.25 eV and dE/dP is 2.5 meV per GPa.", "The least direct gap changes by +15 meV when squeezed and by −15 meV when stretched, so its dE/d ln V is −1.47 eV and its dE/dP is 14.5 meV per GPa.", "The integral of the spin density's size, which is 0.10 μB per atom, changes by −0.13% when squeezed and by +0.12% when stretched, so d ln m/d ln V is 0.13.", "A slope of under 1 eV in the volume is within the method's error, so even its sign is unsure.", "The remaining notes are on the crystal's structure and ground state.", "Without a U, the gap in r²SCAN of a compound with moments on an open d shell can be several times too narrow."]}, "run_times": {"this_property": ["r²SCAN relaxation in a fixed cell, 6 runs (14 atoms, 200 k-points, spin-polarised): from 10 s (1 step) to 21 s (3 steps) on 16 vCPUs (AMD EPYC), summing to 91 s.", "r²SCAN single point with band energies, 3 runs (14 atoms, 200 k-points, bands at 128 k-points, spin-polarised): 20 to 24 s each on 16 vCPUs (AMD EPYC), summing to 64 s.", "Together these used 41 vCPU-minutes."]}}